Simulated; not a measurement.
{"formula": "C8H10CuN4O6", "space_group": "P-1", "property": "band gap", "method": {"name": "HSE06, without phonons or spin–orbit coupling", "program": "dft", "known_error": "In our tests on nine magnetic oxides of copper, HSE06's gap was always wider than the measured one, by 1.4 eV on average."}, "notes": ["The least direct gap is taken within one spin.", "Excitations within a partly filled d shell can absorb light far below this gap.", "Coordinates of k are in the reciprocal axes of the conventional cell.", "The remaining notes are on the crystal's structure and ground state.", "r²SCAN binds monovalent Cu in oxides too weakly against divalent Cu and the metal, by about 0.1 eV for each Cu atom in our test against measurement. So it makes Cu₂O unstable against CuO and Cu, though the real one is stable.", "r²SCAN+rVV10 can choose the wrong magnetic order, or give one to a crystal that really has none."], "caution": "The crystal's structure or ground state is in some doubt; see the notes after the results.", "values": {"band_gap_eV": 3.33, "gap_type": "indirect, but nearly direct", "valence_top_at": "zone-boundary point k = (0.5, 0, 0)", "conduction_bottom_at": "zone-boundary point k = (0, 0.5, −0.5)", "least_direct_gap_eV": 3.34, "least_direct_gap_at": "zone-boundary point k = (0.5, 0, 0)", "sizes_of_the_largest_moments_within_atomic_spheres_μB": {"Cu": 0.76}}, "structure": {"cell": {"a": 6.793, "b": 9.031, "c": 9.794, "alpha": 103.28, "beta": 107.57, "gamma": 103.25}, "sites": [["Cu", "2i", 0.2246, 0.354, 0.1259], ["C", "2i", 0.1793, 0.0727, 0.2646], ["C", "2i", 0.1715, 0.0686, 0.4021], ["C", "2i", 0.2159, 0.3135, 0.3953], ["C", "2i", 0.241, 0.4797, 0.417], ["C", "2i", 0.2686, 0.397, 0.869], ["C", "2i", 0.2815, 0.6931, 0.3485], ["C", "2i", 0.2893, 0.7375, 0.4942], ["C", "2i", 0.3011, 0.2331, 0.8726], ["O", "2i", 0.1356, 0.7481, 0.9989], ["O", "2i", 0.2538, 0.4781, 0.9892], ["O", "2i", 0.2621, 0.4397, 0.7573], ["O", "2i", 0.2981, 0.1986, 0.9917], ["O", "2i", 0.3274, 0.1484, 0.7658], ["O", "2i", 0.3411, 0.8605, 0.8272], ["N", "2i", 0.2089, 0.2268, 0.2627], ["N", "2i", 0.1943, 0.2211, 0.4826], ["N", "2i", 0.2516, 0.532, 0.3016], ["N", "2i", 0.2626, 0.6012, 0.5353], ["H", "2i", 0.1854, 0.6544, 0.9977], ["H", "2i", 0.1655, 0.9764, 0.1699], ["H", "2i", 0.1501, 0.972, 0.4485], ["H", "2i", 0.1997, 0.7978, 0.9358], ["H", "2i", 0.2179, 0.2643, 0.595], ["H", "2i", 0.2659, 0.5943, 0.6384], ["H", "2i", 0.2997, 0.7654, 0.2767], ["H", "2i", 0.3182, 0.8513, 0.5743], ["H", "2i", 0.3472, 0.9664, 0.8162], ["H", "2i", 0.4868, 0.8695, 0.8918]], "relaxed_in": "r²SCAN+rVV10", "starting_structure": "a measured one from the Crystallography Open Database"}, "ground_state": {"method": "r²SCAN+rVV10", "program": "dft", "energy_above_hull_meV_per_atom": 153, "band_gap_eV": 1.72, "magnetic_order": "ferromagnetic", "kind_of_order_is_decided_in_this_method": false}, "notes_on_the_results": {"notes": ["Both edges belong to the minority spin.", "The remaining notes are on the crystal's structure and ground state.", "Its volume ends 6% smaller than in the measured structure from which it began. The calculation leaves out thermal and zero-point expansion.", "The magnetic order is undecided, since the lowest states are too close to rank with confidence."]}, "run_times": {"this_property": ["HSE06 single point with band energies (58 atoms, 18 k-points, bands at 6 k-points, spin-polarised): 99 s on 32 vCPUs (Intel Xeon)."]}}